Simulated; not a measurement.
{"material": "amorphous Nb₁O₁.₈₂N₀.₄₅ on monolayer MoSe₂", "family": "amorphous insulators on monolayer channels", "design": {"channel": "MoSe2", "host": "Nb", "guest": null, "share": 0.1, "nitrogen": 0.2}, "what": "one periodic stack of amorphous Nb₁O₁.₈₂N₀.₄₅ and monolayer MoSe₂, with two interfaces", "formula": "Mo12Nb37H8N17O71Se24", "method": "A stack is periodic, with one perfect trigonal prismatic sheet of 12 formula units between the two faces of a film of the insulator. The film was melted and quenched alone by the learned potential PET-MAD, with every mass set to 25 u, and four hydrogens on each face, which extra anions balance (two H₂O in an oxide). Restraints kept it within 21 Å, the anions apart, and each hydrogen on an anion near its face. That potential, with D3's dispersion, laid the sheet on the film and set the stack's height. Then r²SCAN+rVV10 relaxed its atoms for up to about eight steps at Γ, and r²SCAN at one other k-point lined up the sheet and the film's middle by the potentials at their atoms. The insulator's edges are medians over 6 cells of the glass alone, which PET-MAD quenched and r²SCAN relaxed. They are from PBE0 with 1/ε∞ of exact exchange, in one snapshot of PET-MAD's zero-point and 300 K vibrations. The sheet is cut from the 2H crystal, as r²SCAN+rVV10 relaxes that. Its edges are the free sheet's in HSE06, each moved as spin–orbit coupling moves r²SCAN's. The code is our DFT code, but for the crystal, the spin–orbit shifts and the glass's ε∞, which are VASP's.", "check_against_measurements": {"summary": "This method failed its check, against 20 barriers for holes by photoemission on MoS₂ and WS₂ of one or more layers. A change of insulator was 1.31 eV off (root mean square), where 0.5 was allowed and predicting no change gives 1.28. The values were 1.0 eV off, and the worst, one each of TiO₂ and ZnO, 2.5 eV. Three changes of channel on silica were 0.95 eV off, against 0.57. Six conduction edges by internal photoemission were from 0.4 eV too low to 1.4 eV too high. These figures are from before hydrogen was tethered to the anions in the melt. The channel's gap, which the barrier for electrons subtracts, is unchecked, as are the density, the permittivity and the bonds.", "properties": {}}, "caveats": ["The barriers rest on the dipoles of the film's faces, which the potential and the assumed amount of hydrogen set, and the standard errors leave that out. The potential feels no long-range field, and nothing keeps a film unpolarised. So a stack's barriers are for the film's middle, between faces whose own can differ by 2 eV. An insulator that is grown on a sheet may meet it quite differently, and its screening of the sheet's gap isn't included.", "A stack has a gap if r²SCAN gives it over 0.3 eV at its one k-point. The others are averaged in, and the mean is unsound if they are the majority.", "By our own rule, a cell is partly crystallised if its cations' strongest Bragg peak is over half a perfect crystal's. Glassy ones have 0.15 to 0.4 of it, and some lie between.", "The hybrid's gaps of these glasses can miss those of real films by about 2 eV either way. Silica's is 9.9 eV against a measured 8.9 (Afanas'ev and Stesmans, 2000).", "The quick quench leaves defects in some films, such as molecules of water, or silicon with under four anions."], "this_stack": {"electron_barrier_ev": -0.179, "hole_barrier_ev": 2.123, "r2scan_gap_at_one_k_point_ev": 1.333}, "mean_of_all_stacks": {"electron_barrier_ev": -0.264, "hole_barrier_ev": 2.208, "percent_with_a_gap": 93.75}, "partly_crystallised": false, "strongest_bragg_peak_of_the_cations": 0.222, "closest_pair_across_without_hydrogen": {"atoms": "Se–O", "angstrom": 3.05}, "hydrogens_on_no_anion": 0, "oxygens_with_two_or_more_hydrogens": 0, "quench_ps": 15.0, "structure_from_learned_potential": {"lattice_angstrom": [[11.46, 0.0, 0.0], [-5.73, 9.924, 0.0], [0.0, 0.0, 27.713]], "sites_fractional": [["Mo", 0.1657, 0.6831, 0.0657], ["Se", 0.8341, 0.3505, 0.0073], ["Se", 0.8335, 0.3505, 0.1264], ["Mo", 0.3333, 0.0183, 0.066], ["Se", 0.9992, 0.6838, 0.0065], ["Se", 0.0009, 0.6837, 0.1263], ["Mo", 0.1665, 0.1834, 0.0678], ["Se", 0.8336, 0.8508, 0.0077], ["Se", 0.8344, 0.8507, 0.1271], ["Mo", 0.3342, 0.5173, 0.0671], ["Se", 0.0001, 0.183, 0.0077], ["Se", 0.9998, 0.1841, 0.1272], ["Mo", 0.5006, 0.8515, 0.0669], ["Se", 0.1676, 0.5156, 0.0068], ["Se", 0.1673, 0.5184, 0.1263], ["Mo", 0.5013, 0.3503, 0.0673], ["Se", 0.1657, 0.0189, 0.0077], ["Se", 0.1675, 0.0166, 0.1266], ["Mo", 0.6678, 0.6839, 0.0675], ["Se", 0.3338, 0.3493, 0.0082], ["Se", 0.3344, 0.3509, 0.1271], ["Mo", 0.8335, 0.0171, 0.0674], ["Se", 0.5017, 0.6849, 0.0081], ["Se", 0.5002, 0.6848, 0.127], ["Mo", 0.6669, 0.1838, 0.0668], ["Se", 0.3341, 0.8509, 0.0064], ["Se", 0.3308, 0.8507, 0.1244], ["Mo", 0.8338, 0.5174, 0.0668], ["Se", 0.5015, 0.1853, 0.0067], ["Se", 0.4997, 0.1827, 0.1264], ["Mo", 0.0006, 0.8505, 0.0669], ["Se", 0.6667, 0.5173, 0.0074], ["Se", 0.6678, 0.5171, 0.127], ["Mo", 0.0005, 0.3503, 0.067], ["Se", 0.6678, 0.0174, 0.0073], ["Se", 0.666, 0.0173, 0.1269], ["O", 0.7477, 0.1334, 0.6391], ["O", 0.4242, 0.9489, 0.3151], ["O", 0.3329, 0.9356, 0.6425], ["Nb", 0.9024, 0.5793, 0.6233], ["O", 0.5348, 0.4349, 0.729], ["Nb", 0.5696, 0.4032, 0.7946], ["O", 0.6052, 0.5777, 0.8126], ["O", 0.5067, 0.2671, 0.4176], ["O", 0.2232, 0.951, 0.2576], ["Nb", 0.0825, 0.3033, 0.7817], ["N", 0.0255, 0.6153, 0.4488], ["O", 0.6874, 0.6933, 0.8945], ["N", 0.0031, 0.9462, 0.3146], ["O", 0.1286, 0.6623, 0.6056], ["O", 0.4946, 0.9812, 0.403], ["O", 0.5205, 0.1294, 0.6856], ["Nb", 0.8915, 0.4772, 0.4853], ["O", 0.842, 0.0891, 0.2889], ["Nb", 0.2306, 0.1347, 0.529], ["Nb", 0.1007, 0.4886, 0.5762], ["Nb", 0.8734, 0.7528, 0.3308], ["Nb", 0.4628, 0.7171, 0.6093], ["Nb", 0.0366, 0.2819, 0.483], ["O", 0.692, 0.7869, 0.4504], ["Nb", 0.9022, 0.9089, 0.4543], ["N", 0.1821, 0.9658, 0.9002], ["O", 0.9591, 0.6845, 0.6802], ["Nb", 0.6027, 0.5339, 0.6723], ["O", 0.6225, 0.9712, 0.7251], ["O", 0.8927, 0.0478, 0.5805], ["Nb", 0.14, 0.8408, 0.4475], ["Nb", 0.1727, 0.5675, 0.4337], ["N", 0.3018, 0.5687, 0.5707], ["N", 0.5548, 0.2298, 0.6035], ["O", 0.9624, 0.1051, 0.4671], ["Nb", 0.1813, 0.0744, 0.293], ["N", 0.1359, 0.3686, 0.6236], ["O", 0.2558, 0.0105, 0.575], ["O", 0.7123, 0.4529, 0.4795], ["O", 0.9383, 0.523, 0.5495], ["N", 0.4542, 0.5243, 0.632], ["Nb", 0.2828, 0.8231, 0.2639], ["O", 0.2778, 0.9995, 0.4122], ["O", 0.0011, 0.4131, 0.7977], ["Nb", 0.7732, 0.0245, 0.7616], ["O", 0.8595, 0.8512, 0.5193], ["N", 0.1912, 0.8106, 0.5118], ["O", 0.4299, 0.7708, 0.6691], ["O", 0.1836, 0.1624, 0.2339], ["O", 0.1901, 0.2841, 0.5224], ["O", 0.3757, 0.6552, 0.418], ["Nb", 0.1867, 0.2603, 0.662], ["O", 0.9028, 0.3934, 0.2944], ["Nb", 0.2552, 0.8339, 0.5729], ["O", 0.0958, 0.5052, 0.3715], ["O", 0.8616, 0.9609, 0.3896], ["O", 0.5529, 0.7899, 0.3576], ["O", 0.8639, 0.9552, 0.7312], ["Nb", 0.9315, 0.8275, 0.7094], ["O", 0.7271, 0.1496, 0.806], ["O", 0.1812, 0.2195, 0.8993], ["O", 0.265, 0.7062, 0.3217], ["O", 0.206, 0.069, 0.8076], ["O", 0.1317, 0.2019, 0.3271], ["O", 0.4025, 0.8376, 0.2228], ["O", 0.4918, 0.4947, 0.4312], ["Nb", 0.444, 0.1175, 0.3797], ["O", 0.1513, 0.381, 0.4333], ["O", 0.9068, 0.2137, 0.7421], ["O", 0.8818, 0.2065, 0.3674], ["O", 0.7152, 0.6997, 0.6929], ["O", 0.1267, 0.5007, 0.5033], ["Nb", 0.8286, 0.8499, 0.5867], ["O", 0.6345, 0.2056, 0.3495], ["Nb", 0.5751, 0.676, 0.406], ["Nb", 0.7601, 0.7607, 0.8276], ["O", 0.1951, 0.3224, 0.7281], ["Nb", 0.7087, 0.2841, 0.6481], ["N", 0.9012, 0.394, 0.6264], ["Nb", 0.3858, 0.1309, 0.6291], ["Nb", 0.4082, 0.8162, 0.3724], ["O", 0.1135, 0.6509, 0.2528], ["O", 0.734, 0.4142, 0.8083], ["Nb", 0.9235, 0.2005, 0.6151], ["Nb", 0.2971, 0.0689, 0.7503], ["O", 0.1121, 0.9931, 0.4852], ["Nb", 0.3217, 0.38, 0.8755], ["O", 0.4208, 0.8364, 0.5705], ["Nb", 0.0508, 0.5644, 0.314], ["O", 0.6315, 0.1036, 0.268], ["O", 0.699, 0.6651, 0.3657], ["N", 0.3395, 0.9288, 0.7477], ["O", 0.9297, 0.8906, 0.6461], ["N", 0.8113, 0.6962, 0.2724], ["O", 0.7514, 0.3218, 0.7182], ["Nb", 0.948, 0.0871, 0.3399], ["Nb", 0.3502, 0.4273, 0.5758], ["O", 0.4197, 0.5386, 0.9113], ["N", 0.391, 0.2109, 0.5008], ["Nb", 0.5249, 0.3854, 0.4736], ["O", 0.9711, 0.2948, 0.5516], ["Nb", 0.45, 0.9416, 0.6974], ["O", 0.8644, 0.6942, 0.5871], ["N", 0.4501, 0.3306, 0.8549], ["N", 0.7167, 0.4712, 0.6449], ["N", 0.9695, 0.8115, 0.422], ["O", 0.7055, 0.883, 0.8111], ["O", 0.8895, 0.32, 0.4656], ["O", 0.015, 0.1495, 0.8151], ["O", 0.9758, 0.6577, 0.3392], ["N", 0.645, 0.7813, 0.5962], ["O", 0.8598, 0.7472, 0.7762], ["Nb", 0.104, 0.0361, 0.865], ["O", 0.1054, 0.9447, 0.7259], ["Nb", 0.815, 0.3154, 0.7786], ["O", 0.009, 0.1353, 0.6627], ["O", 0.3087, 0.1726, 0.6902], ["O", 0.2428, 0.4144, 0.8229], ["O", 0.3466, 0.1445, 0.3293], ["O", 0.2435, 0.7635, 0.4121], ["O", 0.4875, 0.4651, 0.53], ["N", 0.2874, 0.2364, 0.6028], ["O", 0.4601, 0.2146, 0.7761], ["Nb", 0.7787, 0.2139, 0.3168], ["O", 0.9226, 0.8903, 0.8615], ["H", 0.1534, 0.2271, 0.2344], ["H", 0.5124, 0.0152, 0.2957], ["H", 0.6462, 0.0489, 0.2452], ["H", 0.7781, 0.6686, 0.2381], ["H", 0.5192, 0.6, 0.9071], ["H", 0.2262, 0.9214, 0.9182], ["H", 0.743, 0.7478, 0.9208], ["H", 0.4212, 0.2317, 0.861]]}, "structure_after_r2scan": {"lattice_angstrom": [[11.46, 0.0, 0.0], [-5.73, 9.924, 0.0], [0.0, 0.0, 27.713]], "sites_fractional": [["Mo", 0.1147, 0.6903, 0.0738], ["Se", 0.7825, 0.3573, 0.0143], ["Se", 0.7826, 0.3578, 0.1342], ["Mo", 0.2817, 0.0248, 0.0738], ["Se", 0.9486, 0.6906, 0.0138], ["Se", 0.9492, 0.691, 0.1342], ["Mo", 0.1154, 0.1907, 0.0744], ["Se", 0.7823, 0.8578, 0.0142], ["Se", 0.7826, 0.8573, 0.1341], ["Mo", 0.283, 0.5252, 0.0737], ["Se", 0.9491, 0.1909, 0.0144], ["Se", 0.9493, 0.1912, 0.1346], ["Mo", 0.4493, 0.8577, 0.0746], ["Se", 0.1155, 0.5238, 0.0139], ["Se", 0.1165, 0.5249, 0.134], ["Mo", 0.4495, 0.3575, 0.0741], ["Se", 0.1148, 0.0249, 0.0141], ["Se", 0.1151, 0.0232, 0.1341], ["Mo", 0.6154, 0.6907, 0.074], ["Se", 0.2822, 0.3571, 0.0144], ["Se", 0.2832, 0.359, 0.1338], ["Mo", 0.7826, 0.0246, 0.0744], ["Se", 0.4497, 0.6924, 0.0141], ["Se", 0.4491, 0.6903, 0.134], ["Mo", 0.6156, 0.1907, 0.0743], ["Se", 0.2827, 0.8575, 0.0142], ["Se", 0.2803, 0.8577, 0.1334], ["Mo", 0.7826, 0.5244, 0.0741], ["Se", 0.4494, 0.1911, 0.0139], ["Se", 0.4483, 0.1904, 0.1342], ["Mo", 0.9491, 0.8572, 0.0739], ["Se", 0.6159, 0.5241, 0.0142], ["Se", 0.616, 0.5244, 0.1341], ["Mo", 0.9494, 0.3576, 0.0743], ["Se", 0.6159, 0.0242, 0.0145], ["Se", 0.616, 0.0244, 0.1344], ["O", 0.7557, 0.1267, 0.6347], ["O", 0.4436, 0.9512, 0.3147], ["O", 0.3453, 0.9316, 0.6395], ["Nb", 0.91, 0.5727, 0.6197], ["O", 0.5425, 0.4297, 0.7258], ["Nb", 0.5813, 0.4018, 0.792], ["O", 0.6168, 0.5746, 0.8095], ["O", 0.5312, 0.2645, 0.4181], ["O", 0.2623, 0.973, 0.2539], ["Nb", 0.0948, 0.3002, 0.7803], ["N", 0.0367, 0.6137, 0.4452], ["O", 0.6997, 0.6846, 0.8912], ["N", 0.0527, 0.9662, 0.3136], ["O", 0.1422, 0.6571, 0.6032], ["O", 0.514, 0.9744, 0.4014], ["O", 0.5299, 0.1254, 0.6833], ["Nb", 0.9082, 0.474, 0.4831], ["O", 0.8985, 0.1172, 0.2845], ["Nb", 0.239, 0.1259, 0.5262], ["Nb", 0.1101, 0.4828, 0.573], ["Nb", 0.8969, 0.783, 0.3382], ["Nb", 0.4731, 0.7103, 0.6062], ["Nb", 0.0483, 0.2765, 0.4787], ["O", 0.7032, 0.7943, 0.4475], ["Nb", 0.9109, 0.9053, 0.4504], ["N", 0.1891, 0.9667, 0.9005], ["O", 0.9701, 0.6811, 0.6762], ["Nb", 0.6122, 0.5284, 0.6693], ["O", 0.6349, 0.9699, 0.7229], ["O", 0.9007, 0.0427, 0.5761], ["Nb", 0.1558, 0.84, 0.4454], ["Nb", 0.1833, 0.5638, 0.4294], ["N", 0.3111, 0.5623, 0.5663], ["N", 0.5635, 0.2238, 0.6006], ["O", 0.9762, 0.1021, 0.4556], ["Nb", 0.222, 0.0955, 0.2899], ["N", 0.1474, 0.363, 0.6198], ["O", 0.2663, 0.0063, 0.5733], ["O", 0.7281, 0.4489, 0.4804], ["O", 0.9498, 0.52, 0.5482], ["N", 0.4634, 0.5214, 0.6295], ["Nb", 0.303, 0.8321, 0.2612], ["O", 0.2985, 0.9982, 0.4101], ["O", 0.0107, 0.4072, 0.7959], ["Nb", 0.7876, 0.0223, 0.7587], ["O", 0.8756, 0.8486, 0.5149], ["N", 0.2036, 0.811, 0.5099], ["O", 0.4432, 0.7689, 0.6653], ["O", 0.2209, 0.1925, 0.2343], ["O", 0.1922, 0.271, 0.52], ["O", 0.3824, 0.6484, 0.4168], ["Nb", 0.1945, 0.2539, 0.6596], ["O", 0.919, 0.3983, 0.2959], ["Nb", 0.2679, 0.8297, 0.5717], ["O", 0.1095, 0.507, 0.3683], ["O", 0.8738, 0.9341, 0.3766], ["O", 0.5566, 0.7708, 0.3549], ["O", 0.8746, 0.9501, 0.7277], ["Nb", 0.9425, 0.8216, 0.7065], ["O", 0.7411, 0.1458, 0.804], ["O", 0.1942, 0.2194, 0.8976], ["O", 0.2738, 0.715, 0.3208], ["O", 0.2161, 0.0638, 0.8058], ["O", 0.1669, 0.2205, 0.3284], ["O", 0.4244, 0.8388, 0.2231], ["O", 0.5022, 0.4889, 0.4332], ["Nb", 0.4673, 0.1162, 0.379], ["O", 0.1687, 0.3788, 0.4319], ["O", 0.919, 0.2099, 0.7388], ["O", 0.8998, 0.1951, 0.3685], ["O", 0.7255, 0.6928, 0.6904], ["O", 0.1287, 0.4937, 0.5002], ["Nb", 0.8402, 0.846, 0.5828], ["O", 0.6592, 0.2027, 0.3494], ["Nb", 0.5885, 0.6685, 0.4048], ["Nb", 0.7758, 0.759, 0.8256], ["O", 0.2022, 0.3135, 0.7259], ["Nb", 0.7173, 0.2756, 0.6456], ["N", 0.9138, 0.388, 0.6246], ["Nb", 0.3954, 0.1261, 0.6275], ["Nb", 0.4204, 0.8105, 0.3709], ["O", 0.1297, 0.6603, 0.2504], ["O", 0.7439, 0.4083, 0.8049], ["Nb", 0.9326, 0.1953, 0.6113], ["Nb", 0.3082, 0.0646, 0.7487], ["O", 0.1236, 0.9904, 0.4807], ["Nb", 0.3349, 0.3775, 0.874], ["O", 0.4312, 0.8306, 0.5676], ["Nb", 0.0645, 0.5768, 0.3108], ["O", 0.6644, 0.0897, 0.2713], ["O", 0.7152, 0.6512, 0.372], ["N", 0.351, 0.9242, 0.7454], ["O", 0.9375, 0.884, 0.6425], ["N", 0.8159, 0.7372, 0.2819], ["O", 0.7607, 0.3131, 0.7151], ["Nb", 0.9869, 0.0998, 0.3371], ["Nb", 0.3592, 0.4207, 0.5736], ["O", 0.4319, 0.5314, 0.9121], ["N", 0.4004, 0.206, 0.4987], ["Nb", 0.5406, 0.3805, 0.4731], ["O", 0.9783, 0.2897, 0.5478], ["Nb", 0.4624, 0.9377, 0.6951], ["O", 0.8726, 0.6888, 0.5837], ["N", 0.4611, 0.3262, 0.8521], ["N", 0.7264, 0.4637, 0.6423], ["N", 0.9829, 0.8099, 0.4194], ["O", 0.7197, 0.8787, 0.808], ["O", 0.9023, 0.3162, 0.461], ["O", 0.023, 0.1445, 0.8132], ["O", 0.989, 0.67, 0.3344], ["N", 0.6558, 0.7757, 0.5919], ["O", 0.8726, 0.7437, 0.7734], ["Nb", 0.115, 0.0362, 0.8635], ["O", 0.1159, 0.9392, 0.7226], ["Nb", 0.8262, 0.3103, 0.776], ["O", 0.0167, 0.1279, 0.6585], ["O", 0.3173, 0.1676, 0.6882], ["O", 0.2544, 0.4096, 0.8208], ["O", 0.3821, 0.157, 0.329], ["O", 0.2594, 0.7625, 0.4121], ["O", 0.4996, 0.4577, 0.5301], ["N", 0.2966, 0.2308, 0.6013], ["O", 0.4689, 0.2107, 0.7736], ["Nb", 0.806, 0.2163, 0.3173], ["O", 0.9331, 0.8885, 0.8599], ["H", 0.1564, 0.2223, 0.2296], ["H", 0.5356, 0.0086, 0.2973], ["H", 0.6856, 0.0345, 0.2509], ["H", 0.7659, 0.6972, 0.2506], ["H", 0.5311, 0.592, 0.9066], ["H", 0.2268, 0.9212, 0.9217], ["H", 0.7559, 0.7385, 0.9177], ["H", 0.4296, 0.2257, 0.8549]]}, "definitions": "The barrier for holes is the channel's valence edge less the insulator's, and that for electrons is the insulator's conduction edge less the channel's. By our own rule, the glass's valence edge passes over one filled level for every 20 anions, which in oxides usually puts it 0.2 to 0.7 eV under the highest, and with nitrogen can put it further. Its conduction edge passes over up to as many empty levels that are spread over fewer than ten atoms.", "run_times": ["r²SCAN and HSE06 on the channel in our DFT code, 2 runs (3 to 12 atoms): 10 to 58 s each on 16 vCPUs (AMD EPYC).", "melt, quench and vibrations of the glass with PET-MAD, 6 runs (101 atoms): 862 to 1,415 s each on 4 vCPUs (AMD EPYC, Intel Xeon).", "r²SCAN relaxation of the glass in our DFT code, 6 runs (101 atoms): 266 to 658 s each on 16 vCPUs (AMD EPYC).", "levels of the glass in our DFT code, once with HSE06 and twice with dielectric-dependent PBE0, 6 runs (101 atoms): 251 to 495 s each on 16 vCPUs (AMD EPYC, Intel Xeon).", "melt and quench of the film with PET-MAD, 16 runs (133 atoms): 826 to 2,323 s each on 4 vCPUs (AMD EPYC, Intel Xeon).", "relaxation of the sheet on the film with PET-MAD and D3, 16 runs (169 atoms): 277 to 820 s each on 4 vCPUs (AMD EPYC, Intel Xeon).", "r²SCAN+rVV10 relaxation of the stack in our DFT code, 16 runs (169 atoms): 82 to 220 s each on 16 vCPUs (AMD EPYC)."]}